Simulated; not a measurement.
{"formula": "VCrPt14", "space_group": "P4/mmm", "property": "altermagnetism and spin splitting", "method": {"name": "r²SCAN", "program": "dft", "known_error": "Its classing of a given order agreed with a second analysis for all 137 antiferromagnets in our tests, so it is as sure as the calculated order and structure."}, "notes": ["These values belong to the calculated collinear order, which may well not be the real one, and another order would have others.", "In the calculated order, spins are opposed in all of the Cr–V pairs at 3.90 Å and in none of the Cr–Cr pairs at 5.52 Å. The real crystal's pattern can be another.", "The values leave out spin–orbit coupling.", "The remaining notes are on the crystal's structure and ground state.", "r²SCAN puts the magnetic metals Cr, Fe and Co too low in energy beside many of their compounds, so one that has been made can seem unstable, most of all where that element is among its competing phases.", "r²SCAN can give a metal moments that are too large, or that the real one lacks, and can choose the wrong order."], "caution": "The crystal's structure or ground state is in some doubt; see the notes after the results.", "values": {"is_altermagnet": false, "largest_spin_moment_within_a_sphere_μB": 2.97}, "structure": {"cell": {"a": 5.519, "c": 7.886}, "sites": [["V", "1a", 0, 0, 0], ["Cr", "1c", 0.5, 0.5, 0], ["Pt", "1b", 0, 0, 0.5], ["Pt", "1d", 0.5, 0.5, 0.5], ["Pt", "2e", 0, 0.5, 0.5], ["Pt", "2f", 0, 0.5, 0], ["Pt", "8r", 0.2492, 0.2492, 0.2408]], "relaxed_in": "r²SCAN", "starting_structure": "a calculated one from the Alexandria database"}, "ground_state": {"method": "r²SCAN", "program": "dft", "energy_above_hull_meV_per_atom": 15, "magnetic_order": "antiferromagnetic", "kind_of_order_is_decided_in_this_method": false}, "notes_on_the_results": {"notes": ["It isn't an altermagnet, since a translation takes one spin's atoms to the other's, which makes the two spins' bands the same at every k-point. None of the orders that were searched is one.", "The remaining notes are on the crystal's structure and ground state.", "The magnetic order is undecided, since the lowest states are too close to rank with confidence."]}}